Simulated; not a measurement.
{"formula": "MgHgSe2", "space_group": "P2_1/m", "property": "lattice thermal conductivity", "of": {"temperature_K": 600}, "method": {"name": "the phonons' Boltzmann equation with three-phonon, four-phonon and isotope scattering, and wave-like tunnelling between branches, on forces from r²SCAN+rVV10", "program": "The DFT code, phono3py 4.13 and FourPhonon 1.3, with our own scripts for the force constants", "known_error": "In our tests near 300 K, some in PBEsol, crystals that were too anharmonic for this method or had imaginary modes came out at 0.3 to 4 times the measured value."}, "notes": ["The crystal is taken as perfectly ordered, and any mixing of its elements on one kind of site, as in a solid solution, would usually lower the conductivity, and greatly if their masses differ widely.", "An element's sites are numbered in the order in which the structure lists them.", "Wavevectors q are in the reciprocal axes of the conventional cell.", "The values leave out spin–orbit coupling.", "The remaining notes are on the crystal's structure and ground state.", "Without spin–orbit coupling, a narrow gap in r²SCAN+rVV10 of a compound of Sb, Te, Hg or Tl can be too wide as well as too narrow."], "caution": "Some of these results are doubtful; see the notes after them.", "structure": {"cell": {"a": 4.024, "b": 6.781, "c": 7.113, "beta": 91.62}, "sites": [["Mg", "2a", 0, 0, 0], ["Hg", "2e", 0.3893, 0.25, 0.4735], ["Se", "2e", 0.5055, 0.25, 0.1281], ["Se", "2e", 0.9332, 0.25, 0.709]], "relaxed_in": "r²SCAN+rVV10", "starting_structure": "a calculated one from the Alexandria database"}, "values": {"conductivity_W_per_m_K": null}, "ground_state": {"method": "r²SCAN+rVV10", "program": "dft", "energy_above_hull_meV_per_atom": 52, "magnetic_order": "none"}, "notes_on_the_results": {"notes": ["The conductivity isn't settled, since in displacements as large as thermal motion's at 600 K the cubic forces are 33.4% of the harmonic ones, and we trust force constants of the lattice at rest only up to 30%. The fitted force constants give no imaginary phonon.", "Its phonons' widths are on average 11.1% of their frequencies, where we trust this perturbation theory only up to 8%. The solution itself came to 0.79 W/(m K), as a mean over directions. That and the figures below may be far off, and count as no values. In our tests, crystals that were too anharmonic mostly came out at 0.4 to 0.9 times their measured conductivities, but CuI at 4 times. The force constants were fitted to the forces in 178 randomly displaced supercells, with Born charges found by perturbation theory with r²SCAN.", "By direction, the solution came to 0.89 W/(m K) along a, 0.66 along b and 0.82 along c, and its principal values are 0.66, 0.66 and 1.05. The lowest lies 39° from the normal to a and b.", "The heat capacity is 1.69 MJ/(m³ K). In displacements as large as classical thermal motion's, the cubic forces are 33% of the harmonic ones. The strongest bonds set that figure, which says little of a loosely held atom. Over all the modes, most of which carry little heat, the phonons' widths are on average 11.1% of their frequencies. Four-phonon collisions make 32% of the scattering of those that carry the heat.", "Half of the heat is carried by phonons below 40 cm⁻¹, and nine tenths below 146, in a spectrum that reaches 322. Half is carried by free paths of over 3.5 nm, in modes that hold 3.7% of the heat capacity. Half is carried by phonons that are faster than 1.5 km/s, and half by those that live longer than 2.8 ps. These medians follow whichever modes still carry the heat, so more scattering can raise them.", "By frequency, in steps of 25 cm⁻¹ from zero, the shares of the heat are 28, 31, 19, 8, 4, 1, 1, 2 and 2%, with 4% above 225. By branch, counted from the lowest at each wavevector, the first 6 carry 15, 16, 12, 12, 8 and 7%, and the other 18 together 30%.", "These are the 8 modes with the largest shares of the heat on this mesh of 1,377 wavevectors, each with its number of equivalent wavevectors, its frequency, speed and lifetime, and their joint share: branch 4 at q = (0, 1/9, 1/9), ×4, 25 cm⁻¹, 3.6 km/s, 8.7 ps, 1.9%; branch 2 at q = (0, 1/9, 1/9), ×4, 16 cm⁻¹, 2.2 km/s, 20 ps, 1.6%; branch 2 at q = (1/17, 1/9, 0), ×4, 14 cm⁻¹, 1.8 km/s, 30 ps, 1.6%; branch 1 at q = (1/17, 1/9, 0), ×4, 11 cm⁻¹, 2.0 km/s, 22 ps, 1.5%; branch 4 at q = (0, 0, 1/9), ×2, 24 cm⁻¹, 3.6 km/s, 9.7 ps, 1.2%; branch 3 at q = (1/17, 0, 0), ×2, 17 cm⁻¹, 3.0 km/s, 14 ps, 1.1%; branch 2 at q = (1/17, 0, 0), ×2, 10 cm⁻¹, 2.2 km/s, 25 ps, 1.0%; branch 4 at q = (1/17, 1/9, −1/9), ×4, 31 cm⁻¹, 3.4 km/s, 4.9 ps, 0.8%. The modes nearest Γ also stand for the longer waves that the mesh misses, so their shares, and those of the lowest frequencies, depend on the mesh. The four-phonon rates are sampled at random, so the lifetime and share of a mode that is scattered mostly that way can be far off.", "It would be 48% higher without four-phonon scattering, the same with one isotope of each element, and 1% lower by relaxation times, which treat every collision as resisting the flow. Tunnelling between modes gives 23% of it, or 0.18 W/(m K), which is left out of the shares of the heat above. Our own correction for the longest sound waves, which phono3py's mesh samples poorly, gives 5% of the conductivity. In grains of 100 nm, whose walls scatter every phonon, it is 0.73 W/(m K), or 92% as much. That includes 0.19 W/(m K) of tunnelling, which was calculated again with the walls' scattering added to the modes' widths. Of the heat in those grains, tunnelling aside, half is carried below 45 cm⁻¹ and nine tenths below 159, and the lowest three branches carry 39%. With tunnelling, the conductivity within such a grain is 0.83 W/(m K) along a, 0.62 along b and 0.77 along c. Tunnelling isn't calculated again for the mean values without four-phonon scattering and with one isotope of each element, but is held at 0.18 W/(m K).", "By the fitted force constants, the lowest optical mode at Γ is 20 cm⁻¹, moving the atoms mostly along a, with 86% of its kinetic energy on Hg and 14% on Se (14% on Se2); and the lowest mode of the waves that double the cell, at q = (0, 0, 1/2), is 15 cm⁻¹, moving the atoms mostly along b, with 85% of its kinetic energy on Se (43% on Se2 and 42% on Se1) and 14% on Mg. Under 40 cm⁻¹ the fit can be off by tens of cm⁻¹, and can hide a weak instability. A mode can be low because its atoms are heavy, so these shares needn't show which atom is held most loosely.", "At 600 K its phonons are strongly damped. Heat then also shifts their frequencies, which is left out, and can change the value by a third or more.", "A separate calculation of its harmonic spectrum, by frozen waves, found no imaginary mode at its own wavevectors.", "The remaining notes are on the crystal's structure and ground state.", "Another structure of this formula, one from Alexandria in space group Pmn2_1, lies 18 meV per atom below the crystal."]}, "run_times": {"this_property": ["Drawing of randomly displaced supercells: 1 s on 4 vCPUs (AMD EPYC).", "r²SCAN+rVV10 single point, 138 runs: from 5 s (40 atoms, 2×2×2 k-mesh) to 52 s (40 atoms, 3×3×3 k-mesh) on 16 vCPUs, summing to 40 min.", "r²SCAN+rVV10 single point, 44 runs: from 19 s (24 atoms, 2×2×2 k-mesh) to 42 s (24 atoms, 12 k-points) on 4 vCPUs (Intel Xeon), summing to 23 min.", "r²SCAN DFPT permittivity and Born charges with their ground state (8 atoms, 128 k-points, further k-points of its own for the field's response): 96 s on 16 vCPUs (Intel Xeon).", "phono3py and FourPhonon, phonon Boltzmann transport with three-phonon scattering and randomly sampled four-phonon processes, after a fit of force constants to given forces (8 atoms, 1,377 three-phonon q-points): 6.4 min on 16 vCPUs (AMD EPYC).", "Together these used 14 vCPU-hours."]}}